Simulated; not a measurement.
{"formula": "LaHo3S6", "space_group": "P2_1/m", "property": "large polarons", "method": {"name": "r²SCAN, by Fröhlich's model and Feynman's solution of it, from the band masses, the Born charges and the vibrations at Γ", "program": "our DFT code", "known_error": "In our tests on six simple semiconductors and halides, the electrons' coupling lay within 20% of the value that follows from measurements in five (listed by Devreese, arXiv:cond-mat/0004497) and was half of it in CuCl (whose measured phonon we took from memory), and holes, edges of d or f bands and compounds of Pb, Bi or Po weren't tested; none of those tests used our PAW files with 4f in the core."}, "notes": ["With 4f held in the core, the band edges are those of the other electrons, and the real crystal may have a 4f level between them.", "Masses are in electron masses, at the polar phonons' energy from each band edge, and α is the Fröhlich coupling. The model leaves out short-range forces, which can trap a carrier whatever its α.", "The remaining notes are on the crystal's structure and ground state.", "Ho is calculated as trivalent, with its 4f electrons held in the core, so their moment and levels are left out. Its PAW file is pslibrary's, regenerated with an added f projector that was set by agreement with VASP.", "The gap in r²SCAN is typically 20 to 30% too narrow, by our tests."], "caution": "Some of these results are doubtful; see the notes after them.", "values": {"electron_frohlich_coupling": 1.59, "electron_polaron_binding_meV": 61, "electron_polaron_mass_m_e": 0.97, "hole_frohlich_coupling": 1.59, "hole_polaron_binding_meV": 60, "hole_polaron_mass_m_e": 0.9, "mean_longitudinal_polar_phonon_meV": 37}, "structure": {"cell": {"a": 11.066, "b": 3.997, "c": 11.337, "beta": 108.82}, "sites": [["La", "2e", 0.0512, 0.25, 0.1955], ["Ho", "2e", 0.1613, 0.25, 0.588], ["Ho", "2e", 0.4451, 0.25, 0.3334], ["Ho", "2e", 0.6788, 0.25, 0.0012], ["S", "2e", 0.1211, 0.25, 0.9632], ["S", "2e", 0.393, 0.25, 0.5563], ["S", "2e", 0.478, 0.25, 0.111], ["S", "2e", 0.7298, 0.25, 0.7702], ["S", "2e", 0.8017, 0.25, 0.2513], ["S", "2e", 0.9178, 0.25, 0.5916]], "relaxed_in": "r²SCAN", "starting_structure": "a calculated one from the Materials Project"}, "ground_state": {"method": "r²SCAN", "program": "our DFT code", "energy_above_hull_meV_per_atom": 0, "magnetic_order_without_4f_moments": "none"}, "notes_on_the_results": {"notes": ["ε∞ is 6.29 and ε₀ is 15.9, and 1/ε∞ − 1/ε₀, as a mean over directions, is 0.0961. The longitudinal polar modes that screen most lie between 35 and 42 meV.", "Electrons, at Γ: the conductivity mass is 0.70, and α uses ⟨√m⟩² = 0.75. Summed over the polar modes, α is 1.59, and with a mean phonon of 37 meV the length √(ħ/2mω) is 11.7 Å. The polaron is bound by 60.5 meV, and its mass is 0.97. By direction and band, the masses run from about 0.43 to 1.4 or more, so one mass stands for them only roughly.", "Holes, at Γ: the conductivity mass is 0.62, and α uses ⟨√m⟩² = 0.74. Summed over the polar modes, α is 1.59, and with a mean phonon of 37 meV the length √(ħ/2mω) is 11.8 Å. The polaron is bound by 60.4 meV, and its mass is 0.90. With the band's anisotropy, the coupling is taken to add to the polaron's mass as α = 1.96 would in a round band. By direction and band, the masses run from about 0.28 to 1.6 or more, so one mass stands for them only roughly.", "With so narrow a calculated gap, ε∞ and a light band's mass can be far off, and the polarons' values with them."]}, "run_times": {"this_property": ["Our DFT code, r²SCAN DFPT Γ-point phonons, permittivity and Born charges with their ground state (20 atoms, 48 k-points, 336-point k-mesh for the field's response in a reduced basis): 25 min on 16 vCPUs (AMD EPYC).", "Our DFT code, r²SCAN single point with band energies (20 atoms, 20 k-points, bands at 105 k-points): 22 s on 16 vCPUs (AMD EPYC).", "Together these used 6.6 vCPU-hours."]}}